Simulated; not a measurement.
{"formula": "K2Cu2GeS4", "space_group": "P2/c", "property": "refractive index and optical absorption", "method": {"name": "r²SCAN by independent particles, moved to HSE06's gap, without excitons, local fields, phonons or spin–orbit coupling", "program": "dft", "known_error": "In our tests on 54 crystals with direct gaps over 1.2 eV, it missed the refractive index measured below the gap by 3% on average, while Abbe numbers were about a quarter too high, and absorption near the edge was often only half the measured."}, "notes": ["The onsets share the error of HSE06's gap. In our tests on 80 compounds of Cu or Ag, HSE06 missed the measured gap by 0.35 eV on average, and was usually too narrow.", "The remaining notes are on the crystal's structure and ground state.", "r²SCAN puts Cu's and Ag's filled d levels too high, so such a compound's gap is typically 0.6 to 1.1 eV too narrow, and can close."], "values": {"refractive_index_at_long_wavelengths": 2.27, "electronic_permittivity": 5.14, "refractive_index_at_589_nm": 2.41, "refractive_index_at_589_nm_by_polarisation": {"perpendicular to the bc plane": 2.29, "along b": 2.41, "along c": 2.51}, "birefringence_at_long_wavelengths": 0.167, "birefringence_at_589_nm": 0.218, "abbe_number": null, "onset_of_direct_absorption_at_1_per_μm_eV": 2.73, "onset_above_band_gap_eV": 0.12, "onset_of_direct_absorption_at_10_per_μm_eV": 3.17, "direct_absorption_at_589_nm_per_μm": 0, "efficiency_of_an_ideal_solar_cell_0.5_μm_thick_by_direct_absorption_percent": 7.8}, "structure": {"cell": {"a": 7.082, "b": 5.337, "c": 11.118, "beta": 112.91}, "sites": [["K", "2a", 0, 0, 0], ["K", "2e", 0, 0.4742, 0.25], ["Cu", "4g", 0.5009, 0.2474, 0.028], ["Ge", "2f", 0.5, 0.7472, 0.25], ["S", "4g", 0.2955, 0.0313, 0.821], ["S", "4g", 0.2967, 0.4749, 0.5775]], "relaxed_in": "r²SCAN", "starting_structure": "a calculated one from the Open Quantum Materials Database"}, "ground_state": {"method": "r²SCAN", "program": "dft", "energy_above_hull_meV_per_atom": 8, "magnetic_order": "none"}, "notes_on_the_results": {"notes": ["Every transition is moved up by 0.91 eV, which makes the least direct gap 2.67 eV, as in HSE06. The band gap in HSE06 is 2.61 eV, and without phonons nothing is absorbed between the two.", "The transition across r²SCAN's least direct gap, at Γ, is weak: its Kane energy 2|p|²/m is 0.93 eV, as a mean over polarisations. That is summed over the 2 transitions within about 0.03 eV of the lowest. The first transition at that point whose mean Kane energy is 1 eV or more lies 1.65 eV higher.", "Some polarisation reaches 1 per μm at 2.68 eV, and at 2.86 eV all of them do, a spread of 0.18 eV. The first polarisation lies perpendicular to the bc plane and the last along c, 90° apart.", "Up to 10 eV, the mean ε₂, smoothed, has peaks of 2.5 at 3.4 eV, 3.9 at 4.1 eV, 5.6 at 6.0 eV and 8.7 at 8.1 eV.", "The mean index rises by 0.1518 from 656 to 486 nm, for an Abbe number of 9.3, which doesn't count, since the crystal absorbs at or near those wavelengths.", "Sunlight (AM1.5G) offers 4.9 mA/cm² above the band gap of 2.61 eV, of which a film 500 nm thick on a mirror, with no reflection at its front, absorbs 3.7 by direct transitions. With only the radiative loss of a perfect absorber with that gap, a film's efficiency would be 7.8%."]}, "run_times": {"this_property": ["HSE06 single point with band energies (18 atoms, 32 k-points, bands at 5 k-points): 42 s on 16 vCPUs (AMD EPYC).", "r²SCAN single point with independent-particle optics, 2 runs (18 atoms, 50 k-points): 32 s (1 k-point for the optics, 30 empty bands) and 13 min (74 empty bands) on 4 vCPUs (AMD EPYC).", "Together these used 64 vCPU-minutes."]}}